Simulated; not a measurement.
{"material": "amorphous Sb₃₄In₁₁Te₅₅", "nominal_atomic_percent": {"In": 11.0, "Sb": 34.0, "Te": 55.0}, "how_its_cells_were_made": "A learned potential (a NEP) cooled 6 melts of about 100 atoms (starting temperature 1200 K) at 0.7 to 6.3 K/ps, under 0.3 GPa, and another, PET-MAD, annealed them. VASP, in r²SCAN+rVV10 without spin, then relaxed each glass's atoms and volume at 0 K. The melts were cooled under a load, which was chosen to bring six trial glasses near their measured densities. So fast a quench leaves more disorder than a real glass has, and the composition may really crystallise or unmix.", "cell": "Number 6 of 6. One cell's values scatter about the glass's.", "atoms_in_the_cell": {"In": 11, "Sb": 35, "Te": 56}, "structure": {"method": "A learned potential's quench, last relaxed in r²SCAN+rVV10 by our DFT code.", "cubic_cell_side_angstrom": 15.28, "positions_angstrom": {"In": [[9.1, 9.83, 5.3], [2.59, 9.32, 6.45], [12.79, 4.89, 7.95], [12.83, 9.36, 7.71], [13.61, 12.66, 2.13], [7.35, 11.88, 12.63], [12.77, 0.47, 10.33], [1.38, 2.36, 9.27], [1.19, 10.74, 14.01], [7.35, 6.93, 14.67], [9.93, 12.18, 8.53]], "Sb": [[6.08, 4.53, 0.62], [1.93, 6.92, 14.26], [4.47, 4.68, 8.34], [9.78, 3.94, 5.75], [13.71, 8.33, 0.81], [1.8, 3.66, 3.43], [8.1, 3.87, 2.58], [8.82, 0.61, 10.72], [0.84, 0.98, 4.27], [5.36, 7.44, 4.3], [0.31, 11.59, 9.32], [12.97, 5.6, 3.09], [10.56, 9.55, 12.46], [5.24, 1.73, 11.96], [14.23, 8.12, 11.61], [5.5, 1.19, 4.36], [1.51, 0.08, 13.14], [4.87, 0.49, 8.14], [7.09, 11.56, 8.64], [13.62, 1.24, 2.8], [7.99, 6.55, 8.3], [2.17, 14.85, 2.12], [7.85, 1.02, 2.66], [10.87, 5.4, 13.52], [12.4, 13.76, 12.47], [7.18, 0.08, 6.45], [6.17, 12.67, 6.06], [0.61, 4.94, 5.77], [9.88, 10.75, 1.65], [5.54, 10.06, 1.04], [12.58, 1.08, 13.93], [0.09, 13.6, 5.58], [3.12, 12.24, 9.34], [4.15, 4.33, 12.52], [4.28, 2.29, 1.13]], "Te": [[2.29, 4.85, 10.42], [8.25, 5.25, 12.43], [4.05, 5.89, 2.26], [7.56, 11.91, 0.18], [9.86, 1.28, 4.84], [2.85, 0.33, 10.58], [10.41, 15.01, 8.55], [12.76, 14.23, 4.42], [6.89, 4.74, 6.34], [14.04, 2.26, 8.27], [14.99, 4.14, 1.61], [12.83, 9.99, 2.96], [8.11, 11.88, 3.68], [1.26, 8.72, 1.1], [14.82, 7.19, 4.48], [14.58, 6.0, 13.44], [14.93, 1.88, 12.08], [7.01, 8.94, 6.94], [15.27, 10.54, 6.48], [6.49, 14.04, 10.08], [13.61, 10.3, 14.08], [12.02, 10.9, 10.09], [14.57, 6.99, 8.87], [10.1, 7.42, 4.27], [6.34, 2.67, 9.51], [10.49, 3.67, 1.04], [8.0, 9.49, 11.32], [4.7, 12.91, 12.63], [2.99, 6.49, 6.3], [2.92, 2.43, 6.82], [3.34, 13.21, 6.69], [10.62, 0.72, 0.85], [5.16, 8.56, 13.96], [2.4, 2.99, 14.38], [3.42, 12.19, 15.05], [12.91, 3.68, 5.18], [9.38, 14.02, 12.74], [11.33, 7.17, 11.17], [11.06, 2.49, 11.73], [1.12, 12.28, 2.81], [0.16, 12.96, 12.18], [14.64, 15.07, 0.52], [14.72, 14.11, 8.41], [11.31, 11.36, 6.15], [7.49, 2.65, 13.78], [10.25, 3.72, 8.54], [11.15, 7.22, 6.86], [4.65, 14.0, 3.33], [1.96, 8.75, 12.07], [7.4, 8.06, 2.26], [3.74, 9.55, 8.95], [5.75, 6.63, 10.07], [11.23, 12.97, 0.55], [10.16, 7.74, 15.07], [3.92, 9.89, 4.04], [6.09, 0.49, 0.02]]}}, "density": {"method": "The volume that VASP's r²SCAN+rVV10 gave after the learned potential's quench.", "known_error": "It was about 4% under the measured density in 32 chalcogenide glasses and films.", "g_per_cm3": 5.9}, "thermal_conductivity": {"method": "Calculated by the harmonic theory of Allen and Feldman, in r²SCAN+rVV10 without spin, by our plane-wave PAW DFT code. That relaxed the cell's atoms again at its volume, to 0.003 eV/Å, and found its force constants by perturbation theory, at 300 eV and Γ. They were interpolated to 4×4×4 wavevectors. The long-ranged forces of the Born charges are left out in this cell, where the filled and empty levels at that k-point, which may be a defect's, lie within 0.5 eV, and the levels there are smeared by 0.05 eV. A mode's diffusivity sums its couplings to the others by the heat flux, and we gave that sum's delta function a Gaussian's standard deviation of 0.27 meV, which is four spacings of the lower half of the modes. The modes have Bose–Einstein statistics, and the structure is frozen at every temperature. Anharmonicity, the long free paths of sound waves, any electrons' heat and a film's interfaces are left out.", "known_error": "It usually reads low, and it failed its check on changes. For about 35 chalcogenide glasses and films at room temperature, it gave a median of about 0.75 of the measured value, and 0.6 to 1.15 for eight in ten. Most bulk selenides read about 0.7, as did Ge₂Sb₂Te₅, the best-measured film, while one laboratory's films and two Te-rich glasses mostly read high. It followed the changes among bulk Ge–Ga–Se glasses, but among like tellurides it did worse than assuming none. Other temperatures are unchecked, and many such glasses soften or crystallise below 600 K.", "cautions": ["Some of these results are doubtful; see the notes after them."], "at_300_k_w_per_m_k": 0.165, "along_x_y_and_z_at_300_k_w_per_m_k": [0.185, 0.147, 0.162], "by_temperature_w_per_m_k": {"100 K": 0.153, "150 K": 0.16, "200 K": 0.163, "250 K": 0.164, "300 K": 0.165, "400 K": 0.166, "500 K": 0.166, "600 K": 0.166}, "notes_on_the_results": {"cautions": ["In this cell, some interpolated modes away from Γ are imaginary, and are left out."]}}, "notes_on_the_results": {"remarks": ["5 of the 6 melts showed Bragg peaks at first, and ended amorphous only when cooled again, faster."]}, "run_times": ["r²SCAN+rVV10 relaxation, perturbation theory and Allen–Feldman sums in our DFT code (102 atoms): 4,176 s on 16 vCPUs (AMD EPYC)."]}